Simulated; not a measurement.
{"series": "Loss of L from Ni(CO)3L as a neutral molecule, in the gas", "what_changes": "the ligand L", "about": "These values are gathered from the members' own records, and the series may have further members that aren't given here. A pair of members is compared in the methods that have both. The methods disagree on it if two put it in opposite orders, each by more than any stated margin, and it's otherwise too close to tell if one is within that margin. Signs are counted likewise. A percentage is null where the mean size is within the margin. Agreement between methods doesn't show that they're right.", "quantities": [{"quantity": "the reaction's enthalpy at 298 K, in kJ/mol", "methods_and_checks": ["Single points, in Gaussian bases, on PBE0-D3(BJ) structures, with shared vibrational and spin–orbit terms. CCSD(T) is in a triple-zeta basis, with MP2's correction to quadruple zeta. A member may never have been made. The check that follows covers only the members that are marked as within it. On 25 measured binding enthalpies of neutral ligands (mostly CO on transition metals, and amines and ethers on group 13), ωB97M-V is off by a mean of 13 kJ/mol (12%), and misses the marks that were set beforehand."], "members": [{"member": "Ni(C2H4)(CO)3 (L = C2H4, ethylene)", "note": "It's within the check.", "ωB97M-V": 62.3, "PBE0-D3(BJ)": 69.2, "r²SCAN-D4": 87.3, "ωB97M(2)": 112.3, "CCSD(T)": 85.5}, {"member": "Ni(vtms)(CO)3 (L = vtms, vinyltrimethylsilane)", "note": "It's within the check. ωB97M-V's reaction energy is 27 kJ/mol below CCSD(T)'s 106 (both electronic), so the main value is unsure.", "ωB97M-V": 72.1, "PBE0-D3(BJ)": 77.9, "r²SCAN-D4": 96.0, "ωB97M(2)": 126.0, "CCSD(T)": 99.3}, {"member": "Ni(C2Me2)(CO)3 (L = C2Me2, 2-butyne)", "note": "It's within the check.", "ωB97M-V": 51.6, "PBE0-D3(BJ)": 56.7, "r²SCAN-D4": 75.8, "ωB97M(2)": 101.3, "CCSD(T)": 75.8}, {"member": "Ni(CO)4 (L = CO, carbonyl)", "note": "It's within the check. ωB97M-V's reaction energy is 29 kJ/mol below CCSD(T)'s 131 (both electronic), so the main value is unsure. The DFT code warned of Ni(CO)4 in CCSD(T) (failed full ci check), so that method's value is less sure. ", "ωB97M-V": 95.4, "PBE0-D3(BJ)": 111.9, "r²SCAN-D4": 137.7, "ωB97M(2)": 157.2, "CCSD(T)": 124.8}, {"member": "Ni(CO)3(N2) (L = N2, dinitrogen)", "note": "It's within the check. ", "ωB97M-V": 17.3, "PBE0-D3(BJ)": 28.2, "r²SCAN-D4": 50.6, "ωB97M(2)": 71.3, "CCSD(T)": 40.9}, {"member": "Ni(CO)3(CNMe) (L = CNMe, methyl isocyanide)", "note": "It's within the check. ωB97M-V's reaction energy is 34 kJ/mol below CCSD(T)'s 147 (both electronic), so the main value is unsure. ", "ωB97M-V": 106.3, "PBE0-D3(BJ)": 123.1, "r²SCAN-D4": 147.2, "ωB97M(2)": 174.5, "CCSD(T)": 140.3}, {"member": "Ni(CO)3(PF3) (L = PF3, trifluorophosphine)", "note": "It's within the check. The DFT code warned of Ni(CO)3(PF3) in CCSD(T) (failed full ci check), so that method's value is less sure. ", "ωB97M-V": 102.7, "PBE0-D3(BJ)": 110.4, "r²SCAN-D4": 129.1, "ωB97M(2)": 150.5, "CCSD(T)": 126.8}, {"member": "Ni(CO)3(PH3) (L = PH3, phosphine)", "note": "It's within the check. The DFT code warned of Ni(CO)3(PH3) in CCSD(T) (failed full ci check), so that method's value is less sure. ", "ωB97M-V": 83.6, "PBE0-D3(BJ)": 95.4, "r²SCAN-D4": 110.3, "ωB97M(2)": 135.7, "CCSD(T)": 105.7}, {"member": "Ni(CO)3(PMe3) (L = PMe3, trimethylphosphine)", "note": "It's within the check. ωB97M-V's reaction energy is 27 kJ/mol below CCSD(T)'s 159 (both electronic), so the main value is unsure. The DFT code warned of Ni(CO)3(PMe3) in CCSD(T) (failed full ci check), so that method's value is less sure. ", "ωB97M-V": 125.1, "PBE0-D3(BJ)": 140.5, "r²SCAN-D4": 159.0, "ωB97M(2)": 183.7, "CCSD(T)": 151.6}, {"member": "Ni(CO)3(PEt3) (L = PEt3, triethylphosphine)", "note": "It's within the check. ωB97M-V's reaction energy is 27 kJ/mol below CCSD(T)'s 171 (both electronic), so the main value is unsure. The DFT code warned of Ni(CO)3(PEt3) in CCSD(T) (failed full ci check), so that method's value is less sure. ", "ωB97M-V": 136.3, "PBE0-D3(BJ)": 151.7, "r²SCAN-D4": 169.2, "ωB97M(2)": 194.5, "CCSD(T)": 163.0}, {"member": "Ni(CO)3(NH3) (L = NH3, ammine)", "note": "It's within the check. The DFT code warned of Ni(CO)3(NH3) in CCSD(T) (failed full ci check), so that method's value is less sure.", "ωB97M-V": 53.3, "PBE0-D3(BJ)": 60.2, "r²SCAN-D4": 78.7, "ωB97M(2)": 102.8, "CCSD(T)": 74.4}, {"member": "Ni(CO)3(NMe3) (L = NMe3, trimethylamine)", "note": "It's within the check. ωB97M-V's reaction energy is 30 kJ/mol below CCSD(T)'s 105 (both electronic), so the main value is unsure. The DFT code warned of Ni(CO)3(NMe3) in CCSD(T) (failed full ci check), so that method's value is less sure.", "ωB97M-V": 66.0, "PBE0-D3(BJ)": 68.7, "r²SCAN-D4": 90.4, "ωB97M(2)": 120.4, "CCSD(T)": 96.0}, {"member": "Ni(CO)3(py) (L = py, pyridine)", "note": "It's within the check. ωB97M-V's reaction energy is 28 kJ/mol below CCSD(T)'s 98 (both electronic), so the main value is unsure.", "ωB97M-V": 63.3, "PBE0-D3(BJ)": 70.6, "r²SCAN-D4": 92.4, "ωB97M(2)": 120.8, "CCSD(T)": 91.5}, {"member": "Ni(CO)3(NCMe) (L = NCMe, acetonitrile)", "note": "It's within the check. ωB97M-V's reaction energy is 26 kJ/mol below CCSD(T)'s 80 (both electronic), so the main value is unsure. ", "ωB97M-V": 48.5, "PBE0-D3(BJ)": 58.3, "r²SCAN-D4": 80.0, "ωB97M(2)": 107.9, "CCSD(T)": 74.6}, {"member": "Ni(CO)3(OH2) (L = OH2, aqua)", "note": "It's within the check.", "ωB97M-V": 16.9, "PBE0-D3(BJ)": 18.7, "r²SCAN-D4": 35.7, "ωB97M(2)": 47.9, "CCSD(T)": 27.3}, {"member": "Ni(CO)3(thf) (L = thf, tetrahydrofuran)", "note": "It's within the check.", "ωB97M-V": 33.9, "PBE0-D3(BJ)": 34.5, "r²SCAN-D4": 53.6, "ωB97M(2)": 75.3, "CCSD(T)": 54.8}, {"member": "Ni(CO)3(SMe2) (L = SMe2, dimethyl sulfide)", "note": "It's within the check. ", "ωB97M-V": 71.2, "PBE0-D3(BJ)": 81.9, "r²SCAN-D4": 99.4, "ωB97M(2)": 123.8, "CCSD(T)": 94.5}], "agreement": {"margin": 4.0, "all methods": {"on_each_member's_sign": {"agree": 17, "disagree": 0}, "on_each_pair's_order": {"agree": 121, "disagree": 2, "too_close_to_tell": 13}}, "PBE0-D3(BJ) against ωB97M-V": {"on_each_member's_sign": {"agree": 17, "disagree": 0}, "on_each_pair's_order": {"agree": 126, "disagree": 0, "too_close_to_tell": 10}, "mean_difference": 8.95, "mean_absolute_difference_as_percent_of_the_mean_size": 12.6, "mean_absolute_difference_in_changes_between_members_as_percent_of_their_mean_size": 15.0}, "r²SCAN-D4 against ωB97M-V": {"on_each_member's_sign": {"agree": 17, "disagree": 0}, "on_each_pair's_order": {"agree": 124, "disagree": 1, "too_close_to_tell": 11}, "mean_difference": 28.6, "mean_absolute_difference_as_percent_of_the_mean_size": 40.4, "mean_absolute_difference_in_changes_between_members_as_percent_of_their_mean_size": 18.6}, "ωB97M(2) against ωB97M-V": {"on_each_member's_sign": {"agree": 17, "disagree": 0}, "on_each_pair's_order": {"agree": 123, "disagree": 2, "too_close_to_tell": 11}, "mean_difference": 52.9, "mean_absolute_difference_as_percent_of_the_mean_size": 74.6, "mean_absolute_difference_in_changes_between_members_as_percent_of_their_mean_size": 22.8}, "CCSD(T) against ωB97M-V": {"on_each_member's_sign": {"agree": 17, "disagree": 0}, "on_each_pair's_order": {"agree": 123, "disagree": 0, "too_close_to_tell": 13}, "mean_difference": 24.8, "mean_absolute_difference_as_percent_of_the_mean_size": 34.9, "mean_absolute_difference_in_changes_between_members_as_percent_of_their_mean_size": 13.5}}}, {"quantity": "the length of the bond that breaks, in Å", "methods_and_checks": ["Relaxed in PBE0-D3(BJ), in the DFT code. On 33 measured gas-phase bond lengths, PBE0-D3(BJ) is off by a mean of 0.009 Å (0.5%), and passes the marks that were set beforehand."], "members": [{"member": "Ni(CO)4 (L = CO, carbonyl)", "PBE0-D3(BJ)": 1.805}, {"member": "Ni(CO)3(N2) (L = N2, dinitrogen)", "PBE0-D3(BJ)": 1.919}, {"member": "Ni(CO)3(CNMe) (L = CNMe, methyl isocyanide)", "PBE0-D3(BJ)": 1.855}, {"member": "Ni(CO)3(PF3) (L = PF3, trifluorophosphine)", "PBE0-D3(BJ)": 2.098}, {"member": "Ni(CO)3(PH3) (L = PH3, phosphine)", "PBE0-D3(BJ)": 2.191}, {"member": "Ni(CO)3(PMe3) (L = PMe3, trimethylphosphine)", "PBE0-D3(BJ)": 2.198}, {"member": "Ni(CO)3(PEt3) (L = PEt3, triethylphosphine)", "PBE0-D3(BJ)": 2.204}, {"member": "Ni(CO)3(NH3) (L = NH3, ammine)", "PBE0-D3(BJ)": 2.103}, {"member": "Ni(CO)3(NMe3) (L = NMe3, trimethylamine)", "PBE0-D3(BJ)": 2.131}, {"member": "Ni(CO)3(py) (L = py, pyridine)", "PBE0-D3(BJ)": 2.058}, {"member": "Ni(CO)3(NCMe) (L = NCMe, acetonitrile)", "PBE0-D3(BJ)": 1.955}, {"member": "Ni(CO)3(OH2) (L = OH2, aqua)", "PBE0-D3(BJ)": 2.26}, {"member": "Ni(CO)3(thf) (L = thf, tetrahydrofuran)", "PBE0-D3(BJ)": 2.164}, {"member": "Ni(CO)3(SMe2) (L = SMe2, dimethyl sulfide)", "PBE0-D3(BJ)": 2.28}]}]}